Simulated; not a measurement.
{"formula": "Ca2Cu3AgAl4", "space_group": "P-4m2", "property": "orbital make-up of the electronic states", "method": {"name": "r²SCAN, with Löwdin's projections of the states", "program": "our DFT code", "known_error": "In our tests on 61 crystals, our DFT code and VASP agreed within 0.05 eV on a centre and 1 point on a share nine times in ten, but another choice of orbitals often changes a share by 10 to 60% of itself, and typically moves a centre by 0.1 eV, or by 0.3 for an early metal's d and 0.7 for a metal's p."}, "notes": ["Our DFT code projects the states on free atoms' orbitals, made orthogonal by Löwdin's method, and our own script averages over energy, so counts and shares are approximate.", "A shell's centre is the mean energy of the middle 80% of its filled states, over all its element's atoms, and its marks are the means around their 10% and 90% points. Its count includes its share of the bonds, so a formally empty shell has one too.", "Energies are from the Fermi level, and states are counted down to −12 eV, or −17 for Al 3p. A shell may have gaps between its marks, so its centre is a mean and needn't be a level. Weight in a distant band can pull a mark far out, and the centre too.", "Densities of states are of both spins, and are converged to about 5%, except beside narrow peaks and in dips. Those at the Fermi level are averaged over about 0.1 eV, so beside a steep edge they take in its tail.", "The rest of the states lies in shells that aren't named, such as most elements' outer s, or in no orbital, as between the atoms. Most metals' empty p shells aren't projected on, so their neighbours' counts and shares take in part of that weight.", "The empty d shell of Ca is projected on for the shares, and not for the counts.", "The d shell of Ca is wide enough to take in part of the neighbours' states, so its weight at the Fermi level can be too high."], "structure": {"cell": {"a": 4.18, "c": 10.543}, "sites": [["Ca", "2g", 0, 0.5, 0.2565], ["Cu", "1a", 0, 0, 0], ["Cu", "2g", 0, 0.5, 0.6297], ["Ag", "1b", 0.5, 0.5, 0], ["Al", "1c", 0.5, 0.5, 0.5], ["Al", "1d", 0, 0, 0.5], ["Al", "2g", 0, 0.5, 0.862]], "relaxed_in": "r²SCAN", "starting_structure": "a calculated one from the Alexandria database"}, "values": {"filled_shells": {"Cu 3d": {"electrons_per_atom": 9.7, "centre_eV": -3.42, "lower_mark_eV": -4.0, "upper_mark_eV": -2.7}, "Ag 4d": {"electrons_per_atom": 9.7, "centre_eV": -5.74, "lower_mark_eV": -6.5, "upper_mark_eV": -4.5}, "Al 3p": {"electrons_per_atom": 2.7, "centre_eV": -2.57, "lower_mark_eV": -6.2, "upper_mark_eV": -0.3}}, "states_at_the_fermi_level_per_eV_per_atom": 0.48, "mean_states_per_eV_per_atom_in_ranges_from_the_fermi_level": {"−1.5 to 0 eV": 0.45, "−0.3 to 0 eV": 0.45, "0 to 0.3 eV": 0.44, "0 to 1.5 eV": 0.36}, "shares_at_the_fermi_level_percent": {"Al 3p": 55, "Ca 3d": 21, "Cu 3d": 7, "Ag 4d": 2, "the rest": 16}, "states_at_the_fermi_level_per_eV_per_atom_of_its_element": {"Ca 3d": 0.5, "Cu 3d": 0.1, "Ag 4d": 0.075, "Al 3p": 0.65}}, "ground_state": {"method": "r²SCAN", "program": "our DFT code", "energy_above_hull_meV_per_atom": 86, "magnetic_order": "none"}, "notes_on_the_results": {"notes": ["Within 1.5 eV of the Fermi level the density of states, per eV and atom and averaged over about 0.1 eV, is highest (0.53) at −0.40 eV. Within 1.5 eV of the Fermi level it is lowest (0.28) at +1.30 eV."]}, "run_times": {"this_property": ["Our DFT code, r²SCAN single point with density of states, 2 runs (10 atoms, 324 k-points, 1,792-point k-mesh for the density of states): 26 to 27 s each on 16 vCPUs (AMD EPYC).", "Of these, the runs added for the analysis of the shells (methods run: r²SCAN) used 6.9 vCPU-minutes.", "Of these, the runs added for the analysis of the Fermi level (methods run: r²SCAN) used 7.2 vCPU-minutes.", "A calculation may also rest on runs that weren't added for it."]}}